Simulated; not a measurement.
{"formula": "Cs3Na(O2)4", "space_group": "I-42m", "property": "effective masses", "method": {"name": "r²SCAN without spin–orbit coupling or phonons, as the bare bands' conductivity masses, averaged over each edge's carriers at 300 K", "program": "The DFT code and BoltzTraP2 26.3.1"}, "notes": ["A carrier's mass is the harmonic mean over directions.", "The distance to the next band is the least at one k-point, among the states within 0.1 eV of the edge.", "The masses are averaged over magnetic domains.", "The moments are held in their order, which a real crystal may have lost at 300 K. Another order, even of nearly the same energy, can halve or double a heavy mass.", "Coordinates of k are in the reciprocal axes of the conventional cell.", "The remaining notes are on the crystal's structure and ground state.", "Where the moments lie on non-metals, the gap in r²SCAN can be far narrower than a hybrid functional's.", "r²SCAN can choose the wrong magnetic order, or give one to a crystal that really has none."], "caution": "Some of these results are doubtful; see the notes after them.", "values": {"electron_mass_mₑ": 15, "electron_masses_by_direction_mₑ": {"in the ab plane": 16, "along c": 14}, "electron_density_of_states_mass_mₑ": 12, "effective_density_of_conduction_states_at_300_K_per_cm3": 1.1e+21, "conduction_bottom_at": "zone-boundary point k = (0.5, 0, 0.5)", "distance_to_the_next_conduction_band_of_its_spin_eV": 0.07, "hole_mass_mₑ": 38, "hole_masses_by_direction_mₑ": {"in the ab plane": 34, "along c": 50}, "hole_density_of_states_mass_mₑ": 25, "effective_density_of_valence_states_at_300_K_per_cm3": 3.1e+21, "valence_top_at": "zone-boundary point k = (0.5, 0.5, 0)", "distance_to_the_next_valence_band_of_its_spin_eV": 0.0}, "structure": {"cell": {"a": 7.87, "c": 8.294}, "sites": [["Cs", "2a", 0, 0, 0], ["Cs", "4d", 0, 0.5, 0.25], ["Na", "2b", 0, 0, 0.5], ["O", "8i", 0.1497, 0.1497, 0.308], ["O", "8i", 0.2302, 0.2302, 0.4271]], "relaxed_in": "r²SCAN", "starting_structure": "a calculated one from the Alexandria database"}, "ground_state": {"method": "r²SCAN", "program": "dft", "energy_above_hull_meV_per_atom": 44, "magnetic_order": "antiferromagnetic"}, "notes_on_the_results": {"notes": ["The gap of these bands, 0.78 eV, is well under HSE06's, 2.52, so their edges may be other states than the real ones, or have other shapes."], "on_the_method": {"known_error": "We have no test on magnets or on bands as narrow as its electrons' and holes', whose masses depend strongly on the functional, and whose real carriers often hop as small polarons."}}, "run_times": {"this_property": ["r²SCAN single point with band energies, 4 runs (12 atoms, 192 k-points, spin-polarised): from 18 s (bands at 57 k-points) to 2.4 min (bands at 320 k-points) on 16 vCPUs, summing to 4.6 min.", "BoltzTraP2, band interpolation and Boltzmann transport (12 atoms, 10 bands, 310 irreducible k-points): 7 s on 4 vCPUs (Intel Xeon).", "Together these used 74 vCPU-minutes."]}}